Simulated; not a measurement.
{"formula": "C18H16CdN14O2", "space_group": "P-1", "property": "electric field gradients and quadrupole couplings", "method": {"name": "r²SCAN+rVV10", "program": "dft", "known_error": "In our tests on 74 crystals, 83 quadrupole couplings of various elements lay typically 10% from the measured ones, and within 25% four times in five, though small ones can be far off."}, "notes": ["The gradients are for atoms at rest. Vzz is the tensor's principal value of largest size. A coupling is the size of eQVzz/h, for the isotope's tabulated quadrupole moment Q (Stone, IAEA, INDC(NDS)-0833, 2021). A site's number counts its element's sites in the structure's order.", "Our tests had no ²H, and no ¹⁴N in a molecule. Where water or a CH₃, NH₃ or NH₄ group turns, a measured coupling is an average, and can be far smaller.", "The remaining notes are on the crystal's structure and ground state.", "The gap in r²SCAN+rVV10 is typically 20 to 30% too narrow, by our tests."], "caution": "Some of these results are doubtful; see the notes after them.", "structure": {"cell": {"a": 7.392, "b": 7.698, "c": 9.393, "alpha": 98.61, "beta": 96.7, "gamma": 110.81}, "sites": [["Cd", "1a", 0, 0, 0], ["C", "2i", 0.0847, 0.0938, 0.3522], ["C", "2i", 0.1171, 0.3548, 0.2907], ["C", "2i", 0.2584, 0.7248, 0.5078], ["C", "2i", 0.2788, 0.5603, 0.5379], ["C", "2i", 0.356, 0.8949, 0.6079], ["C", "2i", 0.3914, 0.5633, 0.6685], ["C", "2i", 0.4103, 0.9176, 0.1623], ["C", "2i", 0.4749, 0.9018, 0.7376], ["C", "2i", 0.4883, 0.7339, 0.7674], ["O", "2i", 0.1941, 0.2529, 0.9046], ["N", "2i", 0.0521, 0.1705, 0.2356], ["N", "2i", 0.166, 0.2191, 0.4756], ["N", "2i", 0.1809, 0.7011, 0.0012], ["N", "2i", 0.1863, 0.3864, 0.4349], ["N", "2i", 0.2453, 0.884, 0.0669], ["N", "2i", 0.3016, 0.6277, 0.0534], ["N", "2i", 0.4481, 0.7594, 0.1555], ["H", "2i", 0.0421, 0.943, 0.3447], ["H", "2i", 0.1174, 0.4623, 0.2291], ["H", "2i", 0.1668, 0.7202, 0.4072], ["H", "2i", 0.2324, 0.3843, 0.9598], ["H", "2i", 0.3137, 0.247, 0.8715], ["H", "2i", 0.3425, 0.0241, 0.5849], ["H", "2i", 0.4037, 0.4336, 0.6909], ["H", "2i", 0.4241, 0.2632, 0.1308]], "relaxed_in": "r²SCAN+rVV10", "starting_structure": "a measured one from the Crystallography Open Database"}, "values": {"sites": {"Cd": {"Vzz_1e21_V_per_m2": 6.22, "asymmetry": 0.41}, "C1": {"Vzz_1e21_V_per_m2": -2.39, "asymmetry": 0.62}, "C2": {"Vzz_1e21_V_per_m2": -2.52, "asymmetry": 0.22}, "C3": {"Vzz_1e21_V_per_m2": 2.22, "asymmetry": 0.33}, "C4": {"Vzz_1e21_V_per_m2": -3.17, "asymmetry": 0.39}, "C5": {"Vzz_1e21_V_per_m2": 3.06, "asymmetry": 0.12}, "C6": {"Vzz_1e21_V_per_m2": 2.77, "asymmetry": 0.35}, "C7": {"Vzz_1e21_V_per_m2": -1.63, "asymmetry": 0.86}, "C8": {"Vzz_1e21_V_per_m2": 2.22, "asymmetry": 0.66}, "C9": {"Vzz_1e21_V_per_m2": 3.09, "asymmetry": 0.08}, "O": {"Vzz_1e21_V_per_m2": -12.5, "asymmetry": 0.76, "isotope": "17O", "quadrupole_coupling_size_MHz": 7.76, "highest_NQR_line_MHz": 2.13}, "N1": {"Vzz_1e21_V_per_m2": -6.01, "asymmetry": 0.26, "Vzz_axis": "at 53° to its shortest bond (to C)", "isotope": "14N", "quadrupole_coupling_size_MHz": 2.97, "highest_NQR_line_MHz": 2.42}, "N2": {"Vzz_1e21_V_per_m2": -9.17, "asymmetry": 0.83, "Vzz_axis": "at 32° to its shortest bond (to C)", "isotope": "14N", "quadrupole_coupling_size_MHz": 4.53, "highest_NQR_line_MHz": 4.34}, "N3": {"Vzz_1e21_V_per_m2": -9.31, "asymmetry": 0.42, "Vzz_axis": "at 52° to its shortest bond (to N)", "isotope": "14N", "quadrupole_coupling_size_MHz": 4.6, "highest_NQR_line_MHz": 3.93}, "N4": {"Vzz_1e21_V_per_m2": -5.67, "asymmetry": 0.61, "Vzz_axis": "at 88° to its shortest bond (to C)", "isotope": "14N", "quadrupole_coupling_size_MHz": 2.8, "highest_NQR_line_MHz": 2.53}, "N5": {"Vzz_1e21_V_per_m2": -6.28, "asymmetry": 0.78, "Vzz_axis": "at 65° to its shortest bond (to N)", "isotope": "14N", "quadrupole_coupling_size_MHz": 3.1, "highest_NQR_line_MHz": 2.93}, "N6": {"Vzz_1e21_V_per_m2": -8.12, "asymmetry": 0.63, "Vzz_axis": "at 52° to its shortest bond (to N)", "isotope": "14N", "quadrupole_coupling_size_MHz": 4.01, "highest_NQR_line_MHz": 3.65}, "N7": {"Vzz_1e21_V_per_m2": -7.67, "asymmetry": 0.58, "Vzz_axis": "at 40° to its shortest bond (to C)", "isotope": "14N", "quadrupole_coupling_size_MHz": 3.79, "highest_NQR_line_MHz": 3.39}, "H1": {"Vzz_1e21_V_per_m2": 2.88, "asymmetry": 0.08, "isotope": "2H", "quadrupole_coupling_size_MHz": 0.199, "highest_NQR_line_MHz": 0.153}, "H2": {"Vzz_1e21_V_per_m2": 2.85, "asymmetry": 0.09, "isotope": "2H", "quadrupole_coupling_size_MHz": 0.197, "highest_NQR_line_MHz": 0.152}, "H3": {"Vzz_1e21_V_per_m2": 2.89, "asymmetry": 0.09, "isotope": "2H", "quadrupole_coupling_size_MHz": 0.2, "highest_NQR_line_MHz": 0.154}, "H4": {"Vzz_1e21_V_per_m2": 3.1, "asymmetry": 0.12, "isotope": "2H", "quadrupole_coupling_size_MHz": 0.214, "highest_NQR_line_MHz": 0.167}, "H5": {"Vzz_1e21_V_per_m2": 3.28, "asymmetry": 0.13, "isotope": "2H", "quadrupole_coupling_size_MHz": 0.227, "highest_NQR_line_MHz": 0.177}, "H6": {"Vzz_1e21_V_per_m2": 2.78, "asymmetry": 0.06, "isotope": "2H", "quadrupole_coupling_size_MHz": 0.192, "highest_NQR_line_MHz": 0.147}, "H7": {"Vzz_1e21_V_per_m2": 2.8, "asymmetry": 0.06, "isotope": "2H", "quadrupole_coupling_size_MHz": 0.193, "highest_NQR_line_MHz": 0.148}, "H8": {"Vzz_1e21_V_per_m2": 2.83, "asymmetry": 0.06, "isotope": "2H", "quadrupole_coupling_size_MHz": 0.195, "highest_NQR_line_MHz": 0.149}}}, "ground_state": {"method": "r²SCAN+rVV10", "program": "dft", "energy_above_hull_meV_per_atom": 229, "magnetic_order": "none"}, "notes_on_the_results": {"notes": ["By Löwdin's projections, N2's p orbital along the axis of Vzz holds 1.54 electrons, and the two across it 1.12 each on average; N3's p orbital along the axis of Vzz holds 1.49 electrons, and the two across it 1.06 each on average; N6's p orbital along the axis of Vzz holds 1.46 electrons, and the two across it 1.09 each on average. These counts move charge from anions to cations, so they compare only between sites with like neighbours, and to about 0.03 electron. In our tests such counts followed large changes of a gradient, but not always those of about 10%.", "Where the asymmetry is near 1, Vzz's sign and axis say little."]}, "run_times": {"this_property": ["r²SCAN+rVV10 single point with electric field gradients (51 atoms, 100 k-points): 33 s on 16 vCPUs (AMD EPYC).", "r²SCAN+rVV10 single point (51 atoms, 100 k-points): 37 s on 16 vCPUs (AMD EPYC).", "Together these used 19 vCPU-minutes."]}}